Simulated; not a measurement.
{"formula": "Ca(SCN)2·4H2O", "space_group": "P3_221", "property": "spin–orbit splittings at the band edges", "method": {"name": "r²SCAN with spin–orbit coupling", "program": "dft", "known_error": "In our tests on 11 semiconductors with no atom heavier than tellurium, r²SCAN's split-off energies were typically 5% under the measured ones (in Carrier and Wei, arXiv:cond-mat/0403409), while its gaps are usually too narrow, and its spin splittings have had only one test against measurement (Sakano et al., arXiv:1205.3005)."}, "notes": ["The bands, and so the gap, were made self-consistent with spin–orbit coupling, with no atom moved.", "The remaining notes are on the crystal's structure and ground state.", "The gap in r²SCAN+rVV10 is typically 20 to 30% too narrow, by our tests."], "structure": {"cell": {"a": 7.843, "c": 12.481}, "sites": [["Ca", "3a", 0.0017, 0, "2/3"], ["C", "6c", 0.2216, 0.7418, 0.782], ["O", "6c", 0.0154, 0.8167, 0.493], ["O", "6c", 0.0203, 0.3152, 0.6772], ["N", "6c", 0.1358, 0.7986, 0.7303], ["H", "6c", 0.0785, 0.423, 0.9622], ["H", "6c", 0.1002, 0.7917, 0.1552], ["H", "6c", 0.1159, 0.4331, 0.639], ["H", "6c", 0.1244, 0.7898, 0.4965], ["S", "6c", 0.3249, 0.66, 0.1915]], "relaxed_in": "r²SCAN+rVV10", "starting_structure": "a measured one from the Crystallography Open Database"}, "values": {"r²SCAN_gap_without_the_coupling_eV": 4.88, "r²SCAN_gap_with_the_coupling_eV": 4.88, "valence_top_at": "Γ", "conduction_bottom_at": "Γ", "valence_spin_splitting_meV": 0, "valence_spin_splitting_coefficient_α_eV_Å": "under 0.05", "conduction_spin_splitting_meV": 0, "conduction_spin_splitting_coefficient_α_eV_Å": "under 0.05"}, "ground_state": {"method": "r²SCAN+rVV10", "program": "dft", "energy_above_hull_meV_per_atom": 120, "magnetic_order": "none"}, "notes_on_the_results": {"notes": ["Without the coupling, neither edge is a threefold level that lies clear of the other bands, so no split-off energy is given.", "Spins at the valence edge: the band's two branches lie within 1 meV of each other. Near Γ they have no splitting that is linear in k, or one with a coefficient under 0.05 eV Å. The fit gives about 0.015, which is too small to be resolved here.", "Spins at the conduction edge: the band's two branches lie within 1 meV of each other. Near Γ they have no splitting that is linear in k, or one with a coefficient under 0.05 eV Å."]}, "run_times": {"this_property": ["r²SCAN single point (57 atoms, 18 k-points): 29 s on 4 vCPUs (AMD EPYC).", "r²SCAN single point (57 atoms, 75 k-points): 20 s on 16 vCPUs (AMD EPYC).", "r²SCAN single point with band energies, 2 runs (57 atoms, 18 k-points): 12 s (bands at 3 k-points) and 31 s (bands at 29 k-points) on 16 vCPUs (AMD EPYC).", "r²SCAN+SOC single point with band energies (57 atoms, 18 k-points, with a search for the band edges over many further k-points): 2.1 min on 16 vCPUs (AMD EPYC).", "Together these used 52 vCPU-minutes."]}}